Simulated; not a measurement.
{"formula": "RbGaAs2O7", "space_group": "P-1", "property": "relaxed structure and formation energy", "method": {"name": "r²SCAN", "program": "dft", "known_error": "On oxides and halides in our tests, it missed measured formation enthalpies by 0.07 eV per atom and volumes by 1% on average. Its competing phases and elements may have used any of our builds. Put on one zero, their energies agreed within 0.13 meV per atom in nine of ten, but about one magnetic run in fifty ended in another state."}, "notes": ["A learned potential took the relaxation's first steps, and DFT finished it. No distortion of lower symmetry was looked for, except any that an order of spins or orbitals brings, so the crystal may be unstable against one.", "The hull is built from a list of measured and predicted phases of these elements, in the same method. Most of those were relaxed by a learned potential and then loosely by DFT, which in a few left the potential's cell as it was.", "A label such as Rb1 counts that element's sites, in the structure's order.", "The formation energy is relative to bcc Rb, α-Ga, black As (not its usual form) and O₂ molecules.", "Our list of phases has no other structure of this formula, so none was compared.", "The gap in r²SCAN is typically 20 to 30% too narrow, by our tests."], "structure": {"cell": {"a": 6.347, "b": 6.434, "c": 8.316, "alpha": 96.31, "beta": 103.6, "gamma": 103.48}, "sites": [["Rb", "1a", 0, 0, 0], ["Rb", "1b", 0, 0, 0.5], ["Ga", "2i", 0.3764, 0.6868, 0.2268], ["As", "2i", 0.1761, 0.4698, 0.8123], ["As", "2i", 0.489, 0.2433, 0.3351], ["O", "2i", 0.0879, 0.6826, 0.2744], ["O", "2i", 0.218, 0.6481, 0.9842], ["O", "2i", 0.2298, 0.6255, 0.6551], ["O", "2i", 0.321, 0.3739, 0.2241], ["O", "2i", 0.3318, 0.2918, 0.8222], ["O", "2i", 0.4294, 0.9974, 0.2216], ["O", "2i", 0.4609, 0.2447, 0.529]], "relaxed_in": "r²SCAN", "before_relaxation": {"source": "a guess, made by putting other elements into another crystal's structure, and relaxing or resizing it with learned potentials", "space_group": "P-1", "cell": {"a": 6.358, "b": 6.438, "c": 8.352, "alpha": 96.47, "beta": 103.69, "gamma": 103.42}, "sites": [["Rb", "1a", 0, 0, 0], ["Rb", "1b", 0, 0, 0.5], ["Ga", "2i", 0.3758, 0.684, 0.2278], ["As", "2i", 0.1764, 0.4724, 0.812], ["As", "2i", 0.4884, 0.2419, 0.3352], ["O", "2i", 0.0883, 0.6766, 0.2778], ["O", "2i", 0.2174, 0.6486, 0.9851], ["O", "2i", 0.2311, 0.6299, 0.6568], ["O", "2i", 0.3218, 0.3719, 0.2228], ["O", "2i", 0.3311, 0.2932, 0.8203], ["O", "2i", 0.4253, 0.9942, 0.2233], ["O", "2i", 0.4599, 0.2474, 0.5286]]}}, "values": {"formation_energy_eV_per_atom": -1.681, "energy_above_hull_meV_per_atom": 0, "cohesive_energy_eV_per_atom": 4.34, "band_gap_eV": 3.77, "gap_is_direct": false, "least_direct_gap_eV": 3.84, "density_g_per_cm3": 4.38, "volume_Å3_per_atom": 14.37, "magnetic_order": "none", "dimensions_of_bonding": 3, "is_polar": false, "nearest_neighbours_Å": {"As–O": 1.66, "Ga–O": 1.96, "Rb–O": 2.86}, "neighbours": {"Rb1": "10 O at 2.89 to 3.26 Å", "Rb2": "8 O at 2.86 to 3.32 Å [4 more O at 3.81 to 3.90 Å]", "Ga": "6 O at 1.96 to 2.00 Å [GaO₆ octahedron, angles 85 to 93°]", "As1 and As2": "4 O at 1.66 to 1.78 Å [AsO₄ tetrahedron, angles 103 to 118°]", "O1": "1 As at 1.67 Å, 1 Ga at 1.96 Å (As–O–Ga 134°) and 2 Rb at 2.86 and 3.26 Å", "O2, O4, O6 and O7": "1 As at 1.66 to 1.68 Å, 1 Ga at 1.96 to 2.00 Å (As–O–Ga 128 to 146°) and 1 Rb at 2.89 to 2.92 Å", "O3": "2 As at 1.77 and 1.78 Å (119° apart) and 1 Rb at 3.32 Å", "O5": "1 As at 1.68 Å, 1 Ga at 1.97 Å (As–O–Ga 130°) and 2 Rb at 3.09 and 3.22 Å"}, "shortest_distances_of_other_pairs_Å": {"Rb–As": 3.53, "Rb–Ga": 3.78}, "lowest_mixture_of_other_formulas": [{"formula": "Rb2Ga2O(AsO4)2", "space_group": "Pnma", "share_of_atoms": 0.455, "formation_energy_eV_per_atom": -1.841, "structure_is_by_analogy": true}, {"formula": "RbAs3O8", "space_group": "C2/c", "share_of_atoms": 0.364, "formation_energy_eV_per_atom": -1.436, "structure_is_by_analogy": true}, {"formula": "GaAsO4", "space_group": "P3_121", "share_of_atoms": 0.182, "formation_energy_eV_per_atom": -1.65, "structure_is_from": "the Materials Project"}], "energy_above_that_mixture_meV_per_atom": -22}, "notes_on_the_results": {"notes": ["Through its 6 O, Ga shares corners with 6 As. Through its 4 O, each As shares corners with 3 Ga and 1 As (As–O–As 119°). That count leaves out Rb.", "The relaxed crystal is itself among the listed phases, one built by analogy with a form of RbAlAs₂O₇.", "No moments survive from a start with parallel spins.", "The band gap is indirect, from the zone-boundary point k = (0, 0, 0.5) to Γ. The least direct gap lies at Γ. Here k is in the reciprocal axes of the conventional cell."]}, "run_times": {"relaxation_and_ground_state": ["The learned potential PET-MAD, first guess at the structure, which DFT may not use (22 atoms): 19 s on 4 vCPUs (AMD EPYC).", "r²SCAN single point, 2 runs (22 atoms): 6 s (36 k-points, spin-polarised) and 14 s (120 k-points) on 16 vCPUs.", "r²SCAN relaxation (22 atoms, 36 k-points, 6 steps): 17 s on 16 vCPUs (Intel Xeon).", "r²SCAN single point with band energies, 2 runs (22 atoms, 36 k-points): 10 s (bands at 154 k-points) and 13 s (bands at 29 k-points) on 16 vCPUs.", "Together these used 17 vCPU-minutes."]}}